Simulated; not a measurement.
{"formula": "TaMnFeCo", "space_group": "F-43m", "property": "magnetocrystalline anisotropy and orbital moments", "method": {"name": "r²SCAN with spin–orbit coupling, by second variation with a local stand-in for r²SCAN's exchange–correlation kernel in the spins' response", "program": "dft", "known_error": "We haven't tested its orbital moments against measurements."}, "notes": ["Orbital moments are means over a site's atoms, within atomic spheres, in second variation, and positive where parallel to the atom's spin.", "The finest k-mesh has 729 points, with 42 empty bands and a smearing of 0.1 eV.", "The remaining notes are on the crystal's structure and ground state.", "r²SCAN puts the magnetic metals Cr, Fe and Co too low in energy beside many of their compounds, so one that has been made can seem unstable, most of all where that element is among its competing phases.", "r²SCAN can give a metal moments that are too large, or that the real one lacks, and can choose the wrong order."], "values": {"anisotropy_constant_MJ_per_m3": null, "spin_magnetisation_T": 1.14, "orbital_moments_μB": {"spins along a": {"Ta": -0.003, "Mn": 0.01, "Fe": 0.014, "Co": 0.051}}}, "structure": {"cell": {"a": 5.915}, "sites": [["Ta", "4a", 0, 0, 0], ["Mn", "4b", 0.5, 0.5, 0.5], ["Fe", "4c", 0.25, 0.25, 0.25], ["Co", "4d", 0.75, 0.75, 0.75]], "relaxed_in": "r²SCAN", "starting_structure": "a calculated one from the Alexandria database"}, "ground_state": {"method": "r²SCAN", "program": "dft", "energy_above_hull_meV_per_atom": 72, "magnetic_order": "ferromagnetic"}, "notes_on_the_results": {"notes": ["Spin–orbit coupling is added to the collinear state by second variation. In r²SCAN the spin moments within atomic spheres are Ta −0.35, Mn 3.30, Fe 1.36, Co 1.21 μB.", "The crystal and its order are cubic, so to second order in the coupling no direction is favoured. The fourth-order constant that is left isn't calculated. In a metal it is usually some hundredths of a MJ/m³, but can be much more where an atom has a large orbital moment."]}, "run_times": {"this_property": ["r²SCAN single point with force-theorem magnetic anisotropy (4 atoms, 9×9×9 k-mesh, spin-polarised): 15 s on 4 vCPUs (AMD EPYC)."]}}